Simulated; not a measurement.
{"formula": "Hg5Re2O10", "space_group": "P2_1/c", "property": "Bader charges", "method": {"name": "r²SCAN+rVV10, with Bader's analysis of the density", "program": "our DFT code", "known_error": "In our tests on over 100 crystals, our DFT code's and VASP's mean charges of an element differed by 0.01 e in the median, and by about 0.3 e at most, in perchlorates, where our DFT code's match a calculation with all the electrons."}, "notes": ["Sites are numbered by element in the order of the structure's list, and are given only where an element's atoms differ by 0.05 e or more.", "A Bader charge is not an oxidation state: in a salt it's usually smaller, and in an alloy it also counts how the atoms share the space.", "Our own script averages the atoms' charges, and gives any maximum of the density on a bond between two like atoms of a non-metal or metalloid to those atoms.", "The values leave out spin–orbit coupling.", "The remaining notes are on the crystal's structure and ground state.", "The gap in r²SCAN+rVV10 is typically 20 to 30% too narrow, by our tests."], "values": {"mean_charges_e": {"Hg": 0.73, "Re": 2.91, "O": -0.95}, "charges_of_unlike_sites_e": {"Hg1": 1.09, "Hg2": 0.63, "Hg3": 0.65}, "mean_basin_volumes_Å3": {"Hg": 23.5, "Re": 11.2, "O": 15.0}}, "structure": {"cell": {"a": 6.46, "b": 11.593, "c": 7.851, "beta": 98.54}, "sites": [["Hg", "2a", 0, 0, 0], ["Hg", "4e", 0.3819, 0.2198, 0.1625], ["Hg", "4e", 0.4917, 0.5874, 0.6983], ["Re", "4e", 0.1081, 0.6544, 0.0272], ["O", "4e", 0.0389, 0.5739, 0.8422], ["O", "4e", 0.1069, 0.1735, 0.3689], ["O", "4e", 0.1886, 0.7106, 0.4695], ["O", "4e", 0.3056, 0.0504, 0.0581], ["O", "4e", 0.3164, 0.5907, 0.1591]], "relaxed_in": "r²SCAN+rVV10", "starting_structure": "a calculated one from the Materials Project"}, "ground_state": {"method": "r²SCAN+rVV10", "program": "our DFT code", "energy_above_hull_meV_per_atom": 0, "magnetic_order": "none"}, "run_times": {"this_property": ["Our DFT code, r²SCAN+rVV10 single point with Bader charges (34 atoms, 72 k-points): 45 s on 16 vCPUs (AMD EPYC)."]}}